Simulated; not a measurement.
{"formula": "Li4Sr3As4", "space_group": "Immm", "property": "band gap", "method": {"name": "HSE06, without phonons or spin–orbit coupling, but for the values that name the coupling", "program": "dft", "known_error": "In our tests on 27 semiconductors to which it gave under 1 eV, HSE06 missed the measured gap by 0.2 eV on average."}, "notes": ["HSE06's band edges were sought on its k-mesh, at points where the ground state's bands lie at or near their edges, and where its own levels pointed to a narrower gap. So a place that symmetry doesn't fix is usually taken from those bands, and is only rough.", "The change that spin–orbit coupling makes to the gap is from HSE06 made self-consistent with it.", "Coordinates of k are in the reciprocal axes of the conventional cell."], "caution": "The crystal's structure or ground state is in some doubt; see the notes after the results.", "values": {"band_gap_eV": 0.29, "gap_type": "indirect", "valence_top_at": "zone-boundary point k = (0, 0, 1)", "conduction_bottom_at": "near k = (0, 0.5, 0)", "least_direct_gap_eV": 0.55, "least_direct_gap_at": "near k = (0, 0.48, 0)", "band_gap_with_spin_orbit_eV": 0.28, "least_direct_gap_with_spin_orbit_eV": 0.52}, "structure": {"cell": {"a": 4.521, "b": 7.03, "c": 14.983}, "sites": [["Li", "8l", 0, 0.3051, 0.3231], ["Sr", "2a", 0, 0, 0], ["Sr", "4j", 0.5, 0, 0.37], ["As", "4h", 0, 0.1782, 0.5], ["As", "4i", 0, 0, 0.2124]], "relaxed_in": "r²SCAN", "starting_structure": "a calculated one, made by putting other elements into a structure from the Materials Project or the Crystallography Open Database and relaxing it with the learned potential PET-OMat"}, "ground_state": {"method": "r²SCAN", "program": "dft", "energy_above_hull_meV_per_atom": 0, "band_gap_eV": 0.0, "magnetic_order": "none"}, "notes_on_the_results": {"notes": ["The remaining notes are on the crystal's structure and ground state.", "The ground state's bands, in r²SCAN, touch or overlap only slightly, and that functional can close a real gap."]}, "run_times": {"this_property": ["HSE06 single point with band energies, 6 runs (11 atoms): from 10 s (45 k-points, bands at 11 k-points) to 45 s (72 k-points, bands at 8 k-points) on 16 vCPUs, summing to 2.7 min.", "r²SCAN+SOC single point with band energies (11 atoms, 135 k-points, with a search for the band edges over many further k-points): 16 s on 16 vCPUs (Intel Xeon).", "HSE06+SOC single point with band energies, 3 runs (11 atoms, 45 k-points): from 56 s (bands at 2 k-points) to 5.7 min (bands at 11 k-points) on 16 vCPUs, summing to 12 min.", "Together these used 3.9 vCPU-hours."]}}